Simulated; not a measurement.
{"material": "amorphous TiO₂", "defect": "Fe in place of Ti", "method": "These results are calculated by density functional theory, in the hybrid HSE06 unless a key names another functional. The film is modelled by 6 periodic cells, with no surface, which were chosen from 8 for a low energy and a wide gap. First the learned potential PET-MAD-S 1.6 quenched them from the melt at about 50 K/ps, with springs to keep hot anions from pairing. r²SCAN then aged each by keeping whichever of over 100 local disturbances lowered it, and r²SCAN+rVV10 relaxed it to zero stress. Plain r²SCAN then relaxed its atoms once more. Each site is a random Ti atom of a cell. The film only relaxes about the defect, and isn't melted or annealed with it, so an impurity that was there during growth may be bonded otherwise. Our plane-wave PAW DFT code relaxed each charge at fixed volume and spin, first in r²SCAN (500 eV) from distorted starts and from the neighbouring charges' structures, and then in HSE06 (450 eV) from the best of those, at Γ. Spin–orbit coupling and zero-point motion are left out. Charged cells have Kumagai and Oba's correction, and vertical levels that of Gake et al., both in our own code, with the film's dielectric constants from perturbation theory in r²SCAN, at Γ in one to three of its cells.", "known_error": "In our tests, mostly on vacancies, H and main-group guests in oxides and nitrides, a site's thermodynamic level in HSE06 moved by 0.05 eV in VASP at the same structures (root mean square), by 0.2 in a cell four times as large, and by 0.2 with 60% more starts, which moved a mean of six sites by 0.1. Most hardly moved, and a few by 1 eV or more. Those starts moved HSE06's vertical levels by 0.4 eV, and formation energies in both HSE06 and r²SCAN by 0.2, apart from two sites in Si₃N₄. Where we compared them, HSE06's gaps of such cells lay from about 1.5 eV under measured ones (SiO₂ and AlN) to about 1 over (Nb₂O₅), so whether a level near an edge is in a real film's gap isn't settled.", "check_against_measurements": "In HSE06, eleven vertical levels in amorphous oxides were 0.9 eV from measured absorption, photoemission and detrapping energies (root mean square), which misses our bar of 0.6, though an absorption also has the attraction that these leave out. The error in a change was 1.2 eV, against 2.1 for predicting none. HSE06's thermodynamic levels in two silicate glasses failed against redox potentials in melts: under 80% of pairs were in order, and changes were worse than predicting none. A melt compensates each charge and these cells don't, and the errors follow the defect's charge, by about 1 eV for each unit.", "definitions": "A level is the Fermi level at which two relaxed charges are equal in energy, whatever barrier lies between them. A vertical level keeps the atoms of its first charge, and has no attraction between electron and hole. Each method's edges are its own highest filled and lowest empty levels of the same cell with nothing added. They can be tail states, and they and the film's own traps can lie on the miscoordinated atoms that a fast quench leaves. U is the level at which a charge gains an electron less that at which it loses one. It is given only at sites where every carrier is on or beside the defect, and the spin on the Fe changes in both steps with no bond between anions made or broken, so its mean needn't be the difference of the mean levels. A carrier counts as spread if under about half of it lies in a sphere of 15 atoms' volume. So small a cell can't hold a shallow, hydrogen-like state. A state with no unpaired electron is spin-restricted. Each method has its own state of each charge, which is the lowest that it found, except that one with a spread carrier has to be 0.7 eV lower to count, and one with a carrier trapped elsewhere 0.5 eV. Charges that weren't tried can be lower, as the film itself can trap further carriers. A bond is any contact within 0.45 Å of the covalent radii's sum that no third atom bridges at over 80°. Formation energies have the Fermi level at the method's own valence edge, and exchange atoms with bcc Fe and ω-Ti. They leave out what the glass itself gained, where undoing the defect shows a gain. If the Fe held all the change, its formal valence would be the charge plus 4. An atom's spin or share is that in its Voronoi cell.", "charges_tried": ["+1", "0", "−1", "−2", "−3"], "site": "5 of 6", "place_angstrom": [3.72, 4.79, 10.17], "bonds_of_the_Ti_that_was_there_in_r2scan": "O at 1.83, O at 1.92, O at 1.94, O at 2.04, O at 2.07, O at 2.13 Å", "the_host_cells_atoms_by_number_of_bonds_in_r2scan": {"O": {"2": 16, "3": 49, "4": 7}, "Ti": {"5": 12, "6": 21, "7": 3}}, "structure_before_relaxing_made_from_the_r2scan_host": {"lattice_angstrom": [[10.598, 0.088, -0.123], [0.089, 10.547, -0.091], [-0.128, -0.089, 11.126]], "positions_angstrom": {"O1": [3.13, 9.48, 5.54], "O2": [3.75, 8.34, 9.42], "O3": [0.63, 1.91, 8.08], "O4": [7.34, 2.26, 3.4], "O5": [7.53, 2.37, 9.15], "O6": [6.27, 10.16, 5.37], "O7": [8.81, 9.53, 0.02], "O8": [8.12, 7.13, 4.63], "O9": [8.92, 0.26, 5.01], "O10": [9.63, 1.46, 10.42], "O11": [5.44, 4.07, 9.72], "O12": [1.95, 5.38, 2.14], "O13": [6.67, 7.08, 6.96], "O14": [5.39, 8.2, 3.67], "O15": [3.64, 4.04, 0.66], "O16": [0.79, 0.66, 3.8], "O17": [9.02, 5.43, 6.49], "O18": [6.1, 1.52, 6.97], "O19": [10.34, 7.64, 5.94], "O20": [7.91, 5.31, 10.35], "O21": [2.17, 3.1, 3.22], "O22": [5.11, 6.12, 11.08], "O23": [2.23, 6.89, 5.01], "O24": [5.13, 3.42, 3.04], "O25": [3.52, 4.98, 4.67], "O26": [7.21, 5.79, 2.03], "O27": [8.35, 9.03, 6.47], "O28": [0.64, 10.0, 6.58], "O29": [6.01, 10.56, 2.42], "O30": [3.5, 0.93, 7.66], "O31": [9.66, 4.08, 8.82], "O32": [0.9, 4.98, 6.38], "O33": [2.56, 6.31, 10.87], "O34": [4.18, 6.16, 2.51], "O35": [1.37, 2.35, 0.89], "O36": [4.38, 1.67, 1.07], "O37": [5.25, 1.43, 9.38], "O38": [9.12, 7.21, 8.45], "O39": [0.69, 5.95, 9.11], "O40": [3.6, 5.98, 8.48], "O41": [7.16, 1.04, 0.64], "O42": [3.0, 0.09, 2.86], "O43": [9.89, 7.13, 0.0], "O44": [0.43, 8.78, 4.14], "O45": [6.05, 5.76, 4.3], "O46": [0.76, 10.27, 1.14], "O47": [2.78, 3.23, 9.5], "O48": [1.81, 7.35, 7.38], "O49": [5.58, 9.85, 10.35], "O50": [8.08, 4.43, 4.51], "O51": [7.53, 10.13, 8.44], "O52": [6.28, 7.63, 9.26], "O53": [3.29, 3.84, 7.0], "O54": [4.33, 6.8, 6.23], "O55": [10.52, 4.6, 0.42], "O56": [8.95, 1.49, 7.19], "O57": [2.75, 0.55, 10.2], "O58": [6.61, 8.27, 1.22], "O59": [4.0, 8.55, 0.94], "O60": [9.91, 2.73, 2.27], "O61": [2.97, 8.24, 3.13], "O62": [1.12, 8.0, 1.58], "O63": [0.93, 8.61, 9.83], "O64": [8.27, 8.79, 3.0], "O65": [1.73, 1.91, 5.9], "O66": [6.5, 4.29, 7.0], "O67": [9.08, 0.44, 2.24], "O68": [4.9, 9.3, 7.54], "O69": [9.97, 2.68, 5.0], "O70": [6.81, 3.5, 1.24], "O71": [4.1, 1.34, 4.84], "O72": [-0.13, 4.94, 3.57], "Ti73": [7.53, 0.26, 6.55], "Ti74": [-0.62, 4.42, 5.19], "Ti75": [2.81, 5.58, 6.51], "Ti76": [0.62, 4.04, 2.14], "Ti77": [2.39, 1.54, 4.17], "Ti78": [2.83, 2.16, 11.14], "Ti79": [10.36, 1.41, 0.96], "Ti80": [6.63, 4.93, 0.08], "Ti81": [4.56, 0.14, 6.1], "Ti82": [7.0, 7.32, 3.13], "Ti83": [5.91, 1.85, 1.92], "Ti84": [4.88, 7.5, 7.9], "Ti85": [9.0, 1.65, 3.63], "Ti86": [9.2, 8.66, 4.8], "Ti87": [9.77, 5.48, 10.18], "Ti88": [9.52, 2.36, 8.8], "Ti89": [4.16, 10.36, 9.14], "Ti90": [2.43, 2.4, 7.66], "Ti91": [1.58, 8.54, 5.8], "Ti92": [6.8, 0.66, 9.95], "Ti93": [6.84, 4.29, 3.14], "Ti94": [7.78, 9.87, 1.47], "Ti95": [1.46, 9.57, 2.8], "Ti96": [2.67, 6.98, 1.54], "Ti97": [10.57, 8.75, 0.02], "Ti98": [10.46, 6.39, 7.28], "Ti99": [7.19, 5.58, 5.88], "Ti100": [4.5, 9.42, 2.48], "Ti101": [0.01, 1.09, 6.36], "Ti102": [2.07, 7.3, 9.3], "Ti103": [7.72, 8.19, 8.07], "Ti104": [3.97, 6.92, 4.31], "Ti105": [6.11, 2.94, 8.19], "Ti106": [3.55, 4.41, 2.94], "Ti107": [5.35, 7.99, 10.91], "Fe108": [3.72, 4.79, 10.17]}}, "gap_in_hse06_ev": 4.22, "gap_in_r2scan_ev": 2.98, "levels": [{"charges": "+1/0", "above_valence_edge_in_hse06_ev": 2.07, "below_conduction_edge_in_hse06_ev": 2.15, "above_valence_edge_in_r2scan_ev": 0.59}, {"charges": "0/−1", "above_valence_edge_in_hse06_ev": 1.23, "below_conduction_edge_in_hse06_ev": 2.99, "above_valence_edge_in_r2scan_ev": 1.07}, {"charges": "−1/−2", "above_valence_edge_in_hse06_ev": 3.1, "below_conduction_edge_in_hse06_ev": 1.12, "above_valence_edge_in_r2scan_ev": 2.56}, {"charges": "−2/−3", "above_valence_edge_in_hse06_ev": 3.9, "below_conduction_edge_in_hse06_ev": 0.32, "above_valence_edge_in_r2scan_ev": 3.1, "notes_on_hse06": ["Here a carrier lies mainly on the film's atoms beyond the defect's first neighbours at charge −3, in a trap that the film has anyway or that the defect made."]}, {"charges": "+1/−1", "above_valence_edge_in_hse06_ev": 1.65, "below_conduction_edge_in_hse06_ev": 2.57, "above_valence_edge_in_r2scan_ev": 0.83}], "vertical_levels": [{"from_charge": "+1", "to_charge": "0", "above_valence_edge_in_hse06_ev": 3.55, "below_conduction_edge_in_hse06_ev": 0.66}, {"from_charge": "0", "to_charge": "−1", "above_valence_edge_in_hse06_ev": 2.63, "below_conduction_edge_in_hse06_ev": 1.59}, {"from_charge": "−1", "to_charge": "0", "above_valence_edge_in_hse06_ev": 0.07, "below_conduction_edge_in_hse06_ev": 4.15}, {"from_charge": "−1", "to_charge": "−2", "above_valence_edge_in_hse06_ev": 4.04, "below_conduction_edge_in_hse06_ev": 0.18}, {"from_charge": "−2", "to_charge": "−1", "above_valence_edge_in_hse06_ev": 2.15, "below_conduction_edge_in_hse06_ev": 2.07}], "u_by_charge_in_hse06_ev": {"−1": 1.87}, "states_in_hse06": [{"charge": "+1", "unpaired_electrons": 5, "carriers": "on or beside the defect", "lowest_of_the_charges_tried_at_fermi_levels": "below 1.65 eV", "formation_energy_in_r2scan_ev": 5.51, "correction_included_in_hse06_ev": 0.03, "bonds_of_the_added_Fe": "O at 1.91, O at 1.92, O at 2.00, O at 2.01, O at 2.21 Å", "new_bonds_between_anions": ["O15–O36 at 1.44 Å"], "atoms_with_most_spin": [{"atom": "Fe108", "spin": 4.26}, {"atom": "O40", "spin": 0.16, "from_the_added_atom_angstrom": 1.9, "bonds": "Fe at 1.91, Ti at 2.07, Ti at 2.12, Ti at 2.20 Å"}, {"atom": "O11", "spin": 0.15, "from_the_added_atom_angstrom": 1.9, "bonds": "Ti at 1.91, Fe at 1.92, Ti at 1.98 Å"}, {"atom": "O47", "spin": 0.12, "from_the_added_atom_angstrom": 2.0, "bonds": "Ti at 1.83, Fe at 2.00, Ti at 2.12 Å"}], "other_minima": [{"uncorrected_energy_over_this_in_hse06_ev": 1.37, "unpaired_electrons": 3}, {"uncorrected_energy_over_this_in_hse06_ev": 1.41, "unpaired_electrons": 5}, {"uncorrected_energy_over_this_in_hse06_ev": 1.55, "unpaired_electrons": 3}, {"uncorrected_energy_over_this_in_hse06_ev": 1.9, "unpaired_electrons": 5}, {"uncorrected_energy_over_this_in_hse06_ev": 1.91, "unpaired_electrons": 3}], "unpaired_electrons_tried_in_either_method": [1, 3, 5], "starts": {"HSE06": 6, "r²SCAN": 15}, "largest_force_ev_per_angstrom": 0.036, "relaxed_positions_of_atoms_that_moved_over_0.15_angstrom": {"O12": [2.08, 5.21, 2.01], "O15": [3.86, 3.62, 0.9], "O26": [7.28, 5.93, 2.12], "O29": [5.78, 10.74, 2.35], "O36": [4.42, 2.29, 0.93], "O58": [6.45, 8.4, 1.3], "Ti78": [2.67, 2.1, 11.0], "Ti80": [6.59, 4.87, -0.06], "Ti83": [6.07, 1.95, 2.05], "Ti93": [6.88, 4.44, 3.16], "Fe108": [3.75, 4.85, 9.93]}}, {"charge": "0", "unpaired_electrons": 4, "carriers": "on or beside the defect", "formation_energy_in_r2scan_ev": 6.1, "bonds_of_the_added_Fe": "O at 1.70, O at 1.91, O at 1.93, O at 1.96, O at 1.97 Å", "atoms_with_most_spin": [{"atom": "Fe108", "spin": 3.54}, {"atom": "O47", "spin": 0.12, "from_the_added_atom_angstrom": 1.9, "bonds": "Fe at 1.93, Ti at 1.93, Ti at 2.01 Å"}], "other_minima": [{"uncorrected_energy_over_this_in_hse06_ev": 0.68, "unpaired_electrons": 2}], "unpaired_electrons_tried_in_either_method": [0, 2, 4], "starts": {"HSE06": 2, "r²SCAN": 13}, "largest_force_ev_per_angstrom": 0.033, "relaxed_positions_of_atoms_that_moved_over_0.15_angstrom": {"O11": [5.37, 4.1, 9.5], "O12": [2.08, 5.25, 2.07], "O15": [3.78, 4.03, 0.36], "O22": [5.27, 6.17, 11.14], "O26": [7.37, 5.88, 2.18], "O47": [2.64, 3.17, 9.44], "O58": [6.52, 8.39, 1.31], "Ti80": [6.51, 4.82, -0.15], "Ti106": [3.57, 4.41, 3.11], "Fe108": [3.58, 4.76, 10.0]}}, {"charge": "−1", "unpaired_electrons": 5, "carriers": "on or beside the defect", "lowest_of_the_charges_tried_at_fermi_levels": "above 1.65 eV and below 3.10 eV", "formation_energy_in_r2scan_ev": 7.17, "correction_included_in_hse06_ev": 0.04, "bonds_of_the_added_Fe": "O at 1.95, O at 2.00, O at 2.02, O at 2.05, O at 2.06, O at 2.19 Å", "atoms_with_most_spin": [{"atom": "Fe108", "spin": 4.26}, {"atom": "O15", "spin": 0.17, "from_the_added_atom_angstrom": 1.9, "bonds": "Ti at 1.89, Fe at 1.95, Ti at 2.26 Å"}, {"atom": "O47", "spin": 0.12, "from_the_added_atom_angstrom": 2.0, "bonds": "Ti at 1.92, Ti at 1.97, Fe at 2.02 Å"}, {"atom": "O11", "spin": 0.11, "from_the_added_atom_angstrom": 2.0, "bonds": "Ti at 1.90, Ti at 1.95, Fe at 2.00 Å"}], "unpaired_electrons_tried_in_either_method": [1, 3, 5], "starts": {"HSE06": 1, "r²SCAN": 13}, "largest_force_ev_per_angstrom": 0.039}, {"charge": "−2", "unpaired_electrons": 4, "carriers": "on or beside the defect", "lowest_of_the_charges_tried_at_fermi_levels": "above 3.10 eV and below 3.90 eV", "formation_energy_in_r2scan_ev": 9.73, "correction_included_in_hse06_ev": 0.16, "bonds_of_the_added_Fe": "O at 2.04, O at 2.07, O at 2.12, O at 2.12, O at 2.17, O at 2.30 Å", "atoms_with_most_spin": [{"atom": "Fe108", "spin": 3.69}], "unpaired_electrons_tried_in_either_method": [0, 2, 4], "starts": {"HSE06": 1, "r²SCAN": 11}, "largest_force_ev_per_angstrom": 0.036, "relaxed_positions_of_atoms_that_moved_over_0.15_angstrom": {"O15": [3.52, 3.93, 0.86], "O22": [5.26, 6.15, 11.12], "O26": [7.34, 5.82, 2.14], "O40": [3.56, 6.07, 8.36], "O47": [2.67, 3.04, 9.52], "Ti80": [6.57, 4.84, -0.1]}}, {"charge": "−3", "unpaired_electrons": 3, "carriers": "some trapped elsewhere in the film", "lowest_of_the_charges_tried_at_fermi_levels": "above 3.90 eV", "formation_energy_in_r2scan_ev": 12.83, "correction_included_in_hse06_ev": 0.41, "bonds_of_the_added_Fe": "O at 2.06, O at 2.08, O at 2.11, O at 2.13, O at 2.14, O at 2.26 Å", "atoms_with_most_spin": [{"atom": "Fe108", "spin": 3.69}, {"atom": "Ti75", "spin": -0.79, "from_the_added_atom_angstrom": 3.8, "bonds": "O at 1.98, O at 2.04, O at 2.05, O at 2.12, O at 2.16, O at 2.17, O at 2.28 Å"}], "other_minima": [{"uncorrected_energy_over_this_in_hse06_ev": 0.01, "unpaired_electrons": 5}], "unpaired_electrons_tried_in_either_method": [1, 3, 5], "starts": {"HSE06": 4, "r²SCAN": 13}, "largest_force_ev_per_angstrom": 0.04, "relaxed_positions_of_atoms_that_moved_over_0.15_angstrom": {"O11": [5.49, 4.02, 9.57], "O15": [3.51, 3.93, 0.81], "O26": [7.34, 5.82, 2.13], "O47": [2.66, 3.05, 9.55], "Ti80": [6.54, 4.84, -0.13]}}]}